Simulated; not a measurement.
{"formula": "PtSe2", "space_group": "R-3m", "property": "refractive index and optical absorption", "method": {"name": "r²SCAN+rVV10 by independent particles, moved to HSE06's gap, without excitons, local fields, phonons or spin–orbit coupling", "program": "dft", "known_error": "In our tests on 54 crystals with direct gaps over 1.2 eV, it missed the refractive index measured below the gap by 3% on average, while Abbe numbers were about a quarter too high, and absorption near the edge was often only half the measured."}, "notes": ["Local fields would lower the index and the absorption most for light polarised perpendicular to its layers. In our tests on four layered semiconductors, that index less the one within the layers was 0.2 to 0.6 too high, so a large birefringence may be half the real one, and a small one many times too small or of the wrong sign. If p, d or f levels of Pt form a band edge, spin–orbit coupling mixes them, which can shrink the spread between polarisations.", "The onsets share the error of HSE06's gap. In our tests on nine compounds of Pd, Pt or Ir without moments, none an oxide, fluoride or chloride, HSE06 missed the measured gap by 0.3 eV on average, either way.", "Coordinates of k are in the reciprocal axes of the conventional cell."], "caution": "The crystal's structure or ground state is in some doubt; see the notes after the results.", "values": {"refractive_index_at_long_wavelengths": 3.8, "electronic_permittivity": 14.4, "refractive_index_at_589_nm": 5.16, "refractive_index_at_589_nm_by_polarisation": {"across c": 5.76, "along c": 3.78}, "birefringence_at_long_wavelengths": 0.522, "birefringence_at_589_nm": 1.982, "abbe_number": null, "onset_of_direct_absorption_at_1_per_μm_eV": 1.37, "onset_above_band_gap_eV": 0.58, "onset_of_direct_absorption_at_10_per_μm_eV": 1.84, "direct_absorption_at_589_nm_per_μm": 35, "efficiency_of_an_ideal_solar_cell_0.5_μm_thick_by_direct_absorption_percent": 15.3}, "structure": {"cell": {"a": 3.692, "c": 17.276}, "sites": [["Pt", "3a", 0, 0, 0], ["Se", "6c", 0, 0, 0.2568]], "relaxed_in": "r²SCAN+rVV10", "starting_structure": "a calculated one from the Open Quantum Materials Database"}, "ground_state": {"method": "r²SCAN+rVV10", "program": "dft", "energy_above_hull_meV_per_atom": 10, "magnetic_order": "none"}, "notes_on_the_results": {"notes": ["Every transition is moved up by 0.46 eV, which makes the least direct gap 1.37 eV, as in HSE06. The band gap in HSE06 is 0.79 eV, and without phonons nothing is absorbed between the two.", "The transition across r²SCAN+rVV10's least direct gap, at a point near k = (0.23, 0, 0.89), is allowed: its Kane energy 2|p|²/m is 1.35 eV, as a mean over polarisations (0.25 across c and 3.6 along c).", "Some polarisation reaches 1 per μm at 1.37 eV, and at 1.48 eV all of them do, a spread of 0.12 eV. By axis, it is first reached at 1.48 eV across c and 1.37 eV along c.", "Up to 8 eV, the mean ε₂, smoothed, has peaks of 20 at 2.2 eV, 21 at 2.7 eV and 9.1 at 7.1 eV.", "Light of 589 nm lies above the direct gap, so the index there is the real part of a complex one, which we haven't tested and which can change fast with the wavelength. The mean index doesn't rise from 656 nm to 486, where it is 5.28 and 4.46, so it has no Abbe number.", "Sunlight (AM1.5G) offers 55.1 mA/cm² above the band gap of 0.79 eV, of which a film 500 nm thick on a mirror, with no reflection at its front, absorbs 33.6 by direct transitions. With only the radiative loss of a perfect absorber with that gap, a film's efficiency would be 15.3%. With so indirect a gap a real film also absorbs with a phonon's help, as silicon does, and could be far more efficient.", "The remaining notes are on the crystal's structure and ground state.", "The crystal lies 10 meV per atom above another structure of this formula, a measured one (COD 1539198) in space group P-3m1.", "In r²SCAN+rVV10, a gap as narrow as this crystal's is often half the real one, or less."]}, "run_times": {"this_property": ["HSE06 single point with band energies (3 atoms, 256 k-points, bands at 3 k-points): 14 s on 16 vCPUs (AMD EPYC).", "HSE06 single point (3 atoms, 256 k-points): 15 s on 16 vCPUs (AMD EPYC).", "r²SCAN+rVV10 single point with independent-particle optics, 2 runs (3 atoms, 500 k-points): 7 s (1 k-point for the optics, 11 empty bands) and 3.7 min (19 empty bands) on 4 vCPUs (AMD EPYC).", "Together these used 23 vCPU-minutes."]}}